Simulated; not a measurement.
{"material": "amorphous SiO₂/largely crystalline HfO₂ with an oxide layer of 75% Sr and 25% La", "family": "dipole layers between amorphous silica and largely crystalline hafnia", "design": {"dopant": "La", "codopant": "Sr", "share": 75}, "added_cations_1e14_per_cm2": {"La": 1.81, "Sr": 5.44}, "method": "Learned potentials made this structure. NEP89 quenched the two films, and PET-MAD relaxed them, and then, with every mass set to 25 u, melted the middle of the stack at 5000 K, held it at 3200 K for 4.5 ps, cooled it to 1400 K in 9 ps and then to 100 K, and relaxed it. r²SCAN at 500 eV (PAW, Γ point, dipole correction) then relaxed it for up to 12 steps, towards 0.12 eV/Å. Atoms tagged 0 stayed where the potentials put them, and those tagged 2 moved as one body. The undoped stacks' and crystalline oxides' values were calculated beforehand in the DFT code, with the same PAW files. A threshold shift is the vacuum step of a blank, which is the same stack with a layer of HfO₂, less this stack's.", "check_against_measurements": "This method missed its check: for six elements, differences between mean shifts were 0.32 V off, where 0.25 was allowed and predicting no change gives 0.44. That supports a large change's direction, and not its size. The other quantities are unchecked. Measured with Sr alone, in other stacks: the most negative of five caps of unknown dose (Kirsch et al., Applied Physics Letters, 2008), whose shifts were 0.25 to 0.6 V in size (Sivasubramani et al., VLSI Symposium 2007).", "limits": "There is no silicon channel, gate metal or fixed charge, and the layer was put at the interface by hand. The potentials have no explicit long-range electrostatics. PET-MAD's energies favour large dipoles more than r²SCAN's do, so it probably exaggerates differences between layers. The slab's free faces can set its gap. The melt's height is fixed by an assumed volume for each oxide, which the added thickness mostly repeats.", "note": "This is one small glass. Its step scatters from glass to glass by 0.6 to 1.2 V, depending on the layer, so only the mean of many is a prediction. A state's shares are as the DFT code divides it among the atoms, and another division would give other shares.", "zero_of_the_shifts": "The blank only adds HfO₂ to HfO₂, which should shift nothing, yet its vacuum step lies 0.26 ± 0.05 V from that of the stack with no layer, for an unknown cause. So the zero of these shifts is unsure by about that much, and those from the blank were mostly more negative than the measured ones.", "threshold_shift_of_all_cells_V": {"mean": -1.017, "standard_error": 0.077, "cells": 128, "mean_from_the_stack_with_no_layer": -0.752}, "r2SCAN": {"vacuum_step_hafnia_less_silica_eV": -0.467, "slab_gap_eV": 4.167, "highest_filled_state_shares": {"O": 0.95, "Si": 0.0, "Hf": 0.05, "Sr": 0.0, "La": 0.0}, "lowest_empty_state_shares": {"O": 0.53, "Si": 0.04, "Hf": 0.31, "Sr": 0.07, "La": 0.04}, "threshold_shift_V": -0.3, "largest_force_left_eV_per_angstrom": 0.058, "dopants": {"La": {"effective_coordination_number": 5.09, "oxygen_bond_angstrom": 2.415, "share_of_its_oxygens_on_Si": 0.45, "share_of_its_oxygens_on_Hf": 0.55}, "Sr": {"effective_coordination_number": 5.61, "oxygen_bond_angstrom": 2.544, "share_of_its_oxygens_on_Si": 0.29, "share_of_its_oxygens_on_Hf": 0.71}}, "Si_O_Si_bridges": 44, "oxygens_on_one_Si": 8, "O_O_bonds": 0}, "structure_from_the_learned_potentials": {"cell_angstrom": [10.5, 10.5, 29.0], "elements": "O Si Si O O Si Si O O Si O O O O O O Si Si O O O O O Si O O O O O Si O O Si Si Si O O O O O Si O Si O O Si O Si O O O O O O Si Si Si O Si O Si O O O O O Si Si Si O O O O O Hf O O O O O Hf O Hf O Hf O O O O Hf O O O O O Hf O Hf Hf O Hf O O Hf Hf O O O O Hf O O Hf O O Hf Hf O Hf Hf O Hf Hf O O O Hf O O O O Hf O Hf O O Hf Hf O O O O O O Sr La O O O Sr Sr O La O O Sr O O O Sr Sr", "tags": "10001001011011011111001100001111101001110010110010011001110010110010011122221221212122121122222112222121121211221221121211111121211221122211111111111111111111111", "positions_angstrom": [[1.5, 2.539, 10.618], [0.858, 0.258, 6.422], [0.683, 7.931, 6.074], [0.767, 7.976, 7.704], [1.805, 2.412, 13.276], [5.648, 7.048, 6.329], [1.409, 3.101, 6.487], [4.064, 6.424, 13.119], [6.904, 7.275, 5.277], [4.361, 10.105, 11.896], [8.674, 5.86, 15.653], [8.52, 2.298, 7.95], [5.923, 9.538, 11.953], [4.022, 0.406, 13.215], [2.857, 6.079, 7.794], [3.41, 8.783, 11.946], [0.223, 7.284, 12.282], [4.816, 2.008, 10.298], [9.82, 6.802, 11.055], [1.869, 8.044, 9.656], [10.346, 3.455, 6.229], [1.143, 9.414, 5.54], [7.989, 7.994, 14.043], [9.972, 10.026, 11.377], [4.306, 6.373, 5.673], [8.108, 4.556, 6.728], [7.948, 8.412, 7.361], [8.141, 2.042, 5.476], [7.294, 7.435, 11.047], [7.505, 2.525, 9.234], [7.911, 2.76, 13.277], [3.759, 6.628, 10.404], [3.365, 7.152, 11.903], [8.178, 8.204, 5.74], [7.049, 9.022, 10.91], [1.36, 10.481, 7.945], [1.685, 6.778, 5.546], [3.79, 2.976, 9.456], [6.593, 9.349, 9.4], [0.184, 8.923, 12.365], [8.206, 0.493, 6.03], [6.148, 6.028, 7.477], [8.531, 3.409, 11.974], [6.993, 0.261, 7.125], [1.748, 6.78, 12.158], [9.116, 7.187, 14.848], [1.627, 2.932, 8.074], [8.802, 3.104, 6.553], [10.309, 9.726, 9.835], [5.395, 8.51, 7.058], [6.852, 3.969, 8.979], [8.375, 2.506, 10.599], [4.147, 0.504, 10.558], [9.749, 0.4, 6.544], [2.838, 5.842, 6.2], [2.228, 3.432, 9.486], [8.338, 6.236, 10.684], [8.022, 4.94, 11.59], [6.639, 9.308, 7.793], [1.596, 1.596, 5.854], [0.786, 2.399, 12.05], [2.412, 4.269, 5.914], [8.354, 9.876, 11.482], [6.172, 1.623, 9.434], [9.667, 7.594, 5.551], [8.064, 9.692, 5.035], [2.519, 6.494, 9.339], [0.899, 9.18, 8.795], [7.376, 5.182, 8.045], [8.336, 6.014, 9.073], [0.016, 0.896, 12.038], [1.87, 5.021, 9.777], [4.586, 6.654, 22.153], [4.256, 8.404, 23.964], [3.107, 10.154, 23.538], [7.065, 4.904, 23.918], [0.826, 4.957, 20.097], [9.509, 8.407, 23.961], [7.108, 10.157, 21.959], [0.756, 0.559, 16.444], [0.444, 1.404, 22.432], [0.635, 6.995, 17.994], [5.7, 4.903, 22.44], [0.592, 8.356, 20.427], [3.11, 3.154, 23.536], [1.813, 4.909, 23.914], [2.612, 3.655, 15.849], [7.113, 6.648, 21.957], [5.804, 1.589, 17.883], [6.029, 6.448, 19.177], [4.584, 3.154, 22.145], [4.582, 10.157, 22.154], [9.835, 6.658, 22.148], [1.811, 1.404, 23.904], [9.508, 4.909, 23.965], [1.462, 10.246, 19.84], [5.181, 4.462, 15.242], [8.364, 6.654, 23.541], [5.698, 1.406, 22.443], [9.506, 1.4, 23.96], [8.362, 3.155, 23.546], [5.812, 4.793, 20.344], [1.858, 3.158, 21.952], [1.598, 3.086, 19.722], [4.096, 4.731, 16.9], [7.114, 3.155, 21.96], [4.787, 9.644, 17.833], [9.834, 3.158, 22.156], [0.466, 1.464, 20.374], [9.275, 1.24, 17.902], [9.828, 10.154, 22.143], [7.067, 8.404, 23.91], [2.069, 2.036, 16.978], [1.858, 10.151, 21.951], [1.862, 6.654, 21.952], [5.176, 0.51, 16.29], [6.4, 3.084, 19.31], [4.253, 1.409, 23.964], [3.726, 7.929, 17.382], [3.11, 6.653, 23.539], [3.248, 6.354, 16.152], [5.951, 10.34, 19.313], [1.715, 6.806, 19.669], [2.981, 3.616, 18.393], [0.366, 2.806, 18.04], [10.359, 10.018, 18.596], [0.449, 4.908, 22.437], [8.525, 1.212, 16.147], [1.815, 8.406, 23.908], [7.923, 6.55, 18.987], [3.564, 6.51, 18.948], [8.362, 10.154, 23.54], [7.064, 1.408, 23.919], [0.742, 8.917, 17.049], [6.0, 9.494, 15.312], [4.255, 4.9, 23.959], [0.448, 8.408, 22.433], [5.696, 8.405, 22.44], [5.881, 4.42, 17.901], [5.612, 1.482, 20.369], [2.485, 1.171, 18.844], [7.822, 10.482, 18.826], [5.931, 8.398, 20.12], [6.036, 1.653, 14.904], [1.865, 10.411, 14.152], [4.281, 2.742, 13.758], [8.25, 2.908, 18.628], [2.423, 8.813, 16.018], [10.164, 3.558, 12.185], [8.612, 8.52, 20.093], [7.404, 3.501, 15.614], [3.386, 1.106, 15.775], [7.642, 0.046, 14.212], [5.136, 2.716, 11.683], [2.345, 8.801, 18.697], [5.849, 6.99, 14.731], [5.52, 6.985, 17.281], [9.927, 8.323, 15.721], [10.298, 6.68, 13.729], [9.512, 5.152, 17.996], [1.96, 5.467, 14.364]]}, "structure_after_r2SCAN": {"cell_angstrom": [10.5, 10.5, 29.0], "elements": "O Si Si O O Si Si O O Si O O O O O O Si Si O O O O O Si O O O O O Si O O Si Si Si O O O O O Si O Si O O Si O Si O O O O O O Si Si Si O Si O Si O O O O O Si Si Si O O O O O Hf O O O O O Hf O Hf O Hf O O O O Hf O O O O O Hf O Hf Hf O Hf O O Hf Hf O O O O Hf O O Hf O O Hf Hf O Hf Hf O Hf Hf O O O Hf O O O O Hf O Hf O O Hf Hf O O O O O O Sr La O O O Sr Sr O La O O Sr O O O Sr Sr", "tags": "10001001011011011111001100001111101001110010110010011001110010110010011122221221212122121122222112222121121211221221121211111121211221122211111111111111111111111", "positions_angstrom": [[1.499, 2.546, 10.609], [0.858, 0.258, 6.422], [0.683, 7.931, 6.074], [0.767, 7.976, 7.704], [1.773, 2.438, 13.265], [5.648, 7.048, 6.329], [1.409, 3.101, 6.487], [4.043, 6.448, 13.109], [6.904, 7.275, 5.277], [4.346, 10.124, 11.876], [8.599, 5.941, 15.615], [8.52, 2.298, 7.95], [5.91, 9.562, 11.94], [3.997, 0.424, 13.192], [2.857, 6.079, 7.794], [3.402, 8.8, 11.903], [0.21, 7.313, 12.27], [4.816, 2.009, 10.284], [9.812, 6.824, 11.04], [1.873, 8.05, 9.644], [10.346, 3.455, 6.229], [1.143, 9.414, 5.54], [7.963, 8.031, 13.948], [9.958, 10.047, 11.36], [4.306, 6.373, 5.673], [8.108, 4.556, 6.728], [7.948, 8.412, 7.361], [8.141, 2.042, 5.476], [7.281, 7.45, 11.024], [7.497, 2.527, 9.234], [7.914, 2.795, 13.283], [3.762, 6.629, 10.396], [3.354, 7.173, 11.887], [8.178, 8.204, 5.74], [7.038, 9.036, 10.908], [1.36, 10.481, 7.945], [1.685, 6.778, 5.546], [3.792, 2.994, 9.455], [6.588, 9.364, 9.394], [0.171, 8.952, 12.35], [8.206, 0.493, 6.03], [6.148, 6.028, 7.477], [8.515, 3.432, 11.967], [6.993, 0.261, 7.125], [1.733, 6.812, 12.127], [9.073, 7.25, 14.799], [1.627, 2.932, 8.074], [8.802, 3.104, 6.553], [10.305, 9.734, 9.823], [5.395, 8.51, 7.058], [6.852, 3.969, 8.979], [8.354, 2.511, 10.603], [4.135, 0.511, 10.528], [9.749, 0.4, 6.544], [2.838, 5.842, 6.2], [2.23, 3.437, 9.483], [8.331, 6.254, 10.676], [8.004, 4.959, 11.576], [6.639, 9.308, 7.793], [1.596, 1.596, 5.854], [0.765, 2.422, 12.034], [2.412, 4.269, 5.914], [8.342, 9.901, 11.453], [6.164, 1.625, 9.404], [9.667, 7.594, 5.551], [8.064, 9.692, 5.035], [2.519, 6.496, 9.339], [0.899, 9.18, 8.795], [7.376, 5.182, 8.045], [8.337, 6.016, 9.065], [-0.008, 0.922, 12.012], [1.867, 5.024, 9.775], [4.525, 6.736, 22.116], [4.195, 8.486, 23.927], [3.046, 10.236, 23.501], [7.004, 4.986, 23.881], [0.76, 5.036, 20.057], [9.448, 8.489, 23.924], [7.046, 10.24, 21.921], [0.706, 0.622, 16.411], [0.382, 1.486, 22.395], [0.553, 7.073, 17.969], [5.639, 4.986, 22.402], [0.525, 8.438, 20.388], [3.049, 3.236, 23.499], [1.751, 4.992, 23.877], [2.576, 3.706, 15.812], [7.052, 6.73, 21.919], [5.738, 1.646, 17.846], [5.952, 6.515, 19.153], [4.522, 3.236, 22.108], [4.521, 10.239, 22.116], [9.774, 6.74, 22.111], [1.75, 1.486, 23.867], [9.447, 4.992, 23.928], [1.388, 10.322, 19.807], [5.128, 4.519, 15.212], [8.302, 6.737, 23.504], [5.637, 1.488, 22.406], [9.445, 1.482, 23.923], [8.301, 3.237, 23.509], [5.747, 4.862, 20.307], [1.797, 3.24, 21.915], [1.54, 3.166, 19.684], [4.049, 4.8, 16.872], [7.052, 3.237, 21.923], [4.744, 9.683, 17.803], [9.773, 3.24, 22.119], [0.406, 1.545, 20.331], [9.224, 1.315, 17.879], [9.767, 10.236, 22.106], [7.006, 8.486, 23.873], [2.019, 2.097, 16.947], [1.797, 10.234, 21.914], [1.801, 6.736, 21.914], [5.127, 0.55, 16.27], [6.34, 3.152, 19.277], [4.191, 1.491, 23.927], [3.651, 7.99, 17.351], [3.049, 6.735, 23.502], [3.156, 6.406, 16.138], [5.892, 10.415, 19.287], [1.641, 6.888, 19.642], [2.931, 3.684, 18.359], [0.316, 2.878, 17.994], [10.292, 10.083, 18.559], [0.388, 4.99, 22.4], [8.476, 1.273, 16.128], [1.754, 8.488, 23.871], [7.842, 6.624, 18.947], [3.502, 6.605, 18.943], [8.3, 10.236, 23.503], [7.003, 1.491, 23.882], [0.671, 8.986, 17.014], [5.988, 9.541, 15.299], [4.194, 4.982, 23.922], [0.386, 8.49, 22.396], [5.635, 8.488, 22.403], [5.824, 4.486, 17.871], [5.549, 1.56, 20.331], [2.425, 1.241, 18.808], [7.76, 10.571, 18.808], [5.868, 8.469, 20.086], [5.987, 1.699, 14.883], [1.842, 10.454, 14.138], [4.251, 2.784, 13.748], [8.181, 2.983, 18.561], [2.349, 8.868, 15.984], [10.15, 3.586, 12.15], [8.55, 8.588, 20.044], [7.347, 3.553, 15.627], [3.347, 1.158, 15.748], [7.6, 0.119, 14.189], [5.162, 2.696, 11.67], [2.272, 8.877, 18.656], [5.839, 7.041, 14.721], [5.429, 7.005, 17.238], [9.852, 8.402, 15.678], [10.282, 6.719, 13.719], [9.437, 5.23, 17.971], [1.945, 5.504, 14.336]]}, "run_times": ["melt and quench of 2 cells with the learned potential PET-MAD, 64 runs (161 atoms): 2,054 to 5,359 s each on 4 vCPUs (AMD EPYC, Intel Xeon).", "r²SCAN relaxation, 128 runs (161 atoms): 134 to 1,491 s each on 16 vCPUs (AMD EPYC, Intel Xeon).", "HSE06 single point, 4 runs (161 atoms): 350 to 534 s each on 16 vCPUs (AMD EPYC)."]}